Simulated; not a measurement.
{"subject": "Diffusion of Zr in place of Al, with one Al vacancy, along the Σ3 (112)[1-10] symmetric tilt boundary of RhAl (CsCl type)", "series": ["Vacancies, alone or with a guest, diffusing along the Σ3 (112)[1-10] symmetric tilt boundary of RhAl (CsCl type), in which the moving element changes", "Diffusion of Zr in place of Al, with one Al vacancy, along grain boundaries of RhAl (CsCl type), in which the boundary changes"], "method": "Plane-wave PAW r²SCAN, at a cutoff of 450 eV, with no spin–orbit coupling, zero-point energy, tunnelling or entropy. The periodic cell has 192 sites and one defect, 9.9 Å from its images. Its size is fixed, as are the atoms at its second boundary, 14.8 Å away. The perfect crystal's cell has 128 sites, and meshes that are about as dense. A learned potential proposed the defect's forms and the hops between them, some of several atoms at once, within about 4.5 Å of the boundary. An optimiser of ours then relaxed on r²SCAN's forces the forms that might be lowest, and the forms and saddles of the lowest routes, aiming at 0.03 eV/Å, on 4 k-points and with a Gaussian smearing of 0.25 eV. Those runs had no spin. It passed by those of the host's hops that the potential, corrected by the case's DFT results, put about 0.3 eV or more under their route's top. Hops in which atoms pass from site to site in a ring round the cell, or that take an antisite about half its width from the rest of the defect, were left out. Each relaxed hop was traced from end to end, in steps that move no atom by more than about 1 Å, so a short one may have no points but its ends and its top. No frequencies were calculated. Each energy is a single point on 22 k-points, with a search for lower electronic states, extrapolated from a smearing of 0.15 eV. There the program solves a few k-points and interpolates to the rest, and the search's trials take a coarser mesh. The other methods are such single points on r²SCAN's deciding structures, on 22 k-points, scaled to their own volume of RhAl: PBEsol (360 eV, lengths × 0.9977) and RPBE (360 eV, lengths × 1.0142). Lengths, charges and moments are r²SCAN's. A route is a chain of hops that carries Zr on without end, at least partly along the named direction, and its migration barrier is its highest point over that defect's lowest form. A guest and its vacancy or extra atom travel together, within about half the cell's width, so routes on which they part are left out. Of the host's atoms only Al was sent from site to site, so forms and routes with antisites weren't sought, though any that turned up count. They could raise or lower the barrier. Each migration barrier counts from the lowest state in its own cell, so where the boundary binds the mover it can have a higher one than the crystal and still carry more.", "known_errors": "In random cases without a gap, a second search, twice as hard and on another potential, changed the easiest direction's value by 0.03 eV on average (2% of the mean value), and by over 0.1 eV in 4 of 32, and the other direction's by 0.02 eV on average (1% of the mean value), and by over 0.1 eV in 3 of 32. In tests, mostly of metals' grain boundaries, a new search in a cell of about twice the area changed the easiest direction's value by 0.15 eV on average (8% of the mean value), and by over 0.1 eV in 7 of 12, and the other direction's by 0.13 eV on average (6% of the mean value), and by over 0.1 eV in 3 of 11. One ordered boundary or interface at 0 K isn't a real one, which is more disordered and has many routes. ", "lab_check": "Too few measurements could be compared to pass or fail our migration barriers in conducting compounds. The mean error of r²SCAN was 1.56 eV for 3 loosely measured activation energies of guests in films of TiN (205% of their size, with all of ours too high). Such measurements disagree widely, and a film may have open gaps between its grains.", "clean_boundary": {"method": "r²SCAN", "crystal": "CsCl type", "sigma": 3, "disorientation_deg": 60.0, "energy_J_m2": 0.646, "excess_volume_A": 0.18, "work_of_separation_J_m2": 3.93, "roomiest_hole_radius_A": 1.9, "roomiest_hole_radius_in_the_bulk_A": 1.67, "repeat_in_coincidence_cells": 1, "found_by": "A search of 1,212 trials on interatomic potentials, ranked by the learned PET-MAD, varied the grains' slide, the boundary's number of atoms and its repeat, at the crystal's composition. r²SCAN relaxed the lowest candidates, and this is the lowest of those that ended soundly, or the simplest that ties with it."}, "in_the_perfect_crystal": [{"defect": "Zr in place of Al, with one Al vacancy", "searched": {"PET-MAD": {"starts": 20, "forms": 4, "paths": 4}, "r²SCAN": {"forms": 4, "paths": 1, "further_tops_looked_at": 1}}, "forms": [{"form": "A", "Zr": {"neighbours_A": {"Rh": [2.63, 2.64, 2.64, 2.64, 2.65, 2.66, 2.66, 2.68], "Al": [3.0, 3.0, 3.0, 3.04, 3.04, 3.04]}, "next_atom_beyond_those_A": 4.2, "Voronoi_volume_A3": 14.2, "from_the_nearest_Al_site_A": 0.04, "Bader_charge_e": 1.7}, "emptiest_Al_site_before_it_was_emptied": {"neighbours_A": {"Rh": [2.58, 2.58, 2.58, 2.58, 2.58, 2.58, 2.58, 2.58], "Al": [2.98, 2.98, 2.98, 2.98, 2.98, 2.98]}, "next_atom_beyond_those_A": 4.21, "Voronoi_volume_A3": 13.2}, "nearest_atom_to_that_site_now_A": 2.49, "Zr_to_that_A": 5.12, "over_the_lowest_form_eV": {"r²SCAN": 0.0}}, {"form": "B", "Zr": {"neighbours_A": {"Rh": [2.6, 2.6, 2.6, 2.6, 2.69, 2.69, 2.69, 2.69], "Al": [3.01, 3.01, 3.01, 3.01, 3.1]}, "next_atom_beyond_those_A": 4.11, "Voronoi_volume_A3": 14.6, "from_the_nearest_Al_site_A": 0.11, "Bader_charge_e": 1.68}, "emptiest_Al_site_before_it_was_emptied": {"neighbours_A": {"Rh": [2.58, 2.58, 2.58, 2.58, 2.58, 2.58, 2.58, 2.58], "Al": [2.98, 2.98, 2.98, 2.98, 2.98, 2.98]}, "next_atom_beyond_those_A": 4.21, "Voronoi_volume_A3": 13.2}, "nearest_atom_to_that_site_now_A": 2.59, "Zr_to_that_A": 2.87, "over_the_lowest_form_eV": {"r²SCAN": 0.02}}, {"form": "C", "Zr": {"neighbours_A": {"Rh": [2.62, 2.62, 2.65, 2.65, 2.65, 2.65, 2.66, 2.66], "Al": [3.0, 3.0, 3.0, 3.01, 3.03, 3.03]}, "next_atom_beyond_those_A": 4.21, "Voronoi_volume_A3": 14.1, "from_the_nearest_Al_site_A": 0.03, "Bader_charge_e": 1.69}, "emptiest_Al_site_before_it_was_emptied": {"neighbours_A": {"Rh": [2.58, 2.58, 2.58, 2.58, 2.58, 2.58, 2.58, 2.58], "Al": [2.98, 2.98, 2.98, 2.98, 2.98, 2.98]}, "next_atom_beyond_those_A": 4.21, "Voronoi_volume_A3": 13.2}, "nearest_atom_to_that_site_now_A": 2.56, "Zr_to_that_A": 4.19, "over_the_lowest_form_eV": {"r²SCAN": 0.06}}], "main_hops": [{"hop": 1, "between_forms": ["B", "B"], "atoms_that_move_A": [["Zr", 2.76]], "Zr_at_the_top": {"neighbours_A": {"Rh": [2.42, 2.42, 2.42, 2.42]}, "next_atom_beyond_those_A": 3.31, "Voronoi_volume_A3": 18.2, "Bader_charge_e": 1.7}, "top_over_its_two_ends_eV": {"r²SCAN": [2.51, 2.51]}, "top_over_the_lowest_form_eV": {"r²SCAN": 2.52}}], "lowest_route_in_any_direction": {"hops_in_a_repeat": 5, "repeat_A": 2.98, "highest_hop": 1, "migration_barrier_eV": {"r²SCAN": 2.52, "PBEsol": 2.51, "RPBE": 2.33}}}], "at_the_boundary": [{"defect": "Zr in place of Al, with one Al vacancy", "searched": {"PET-MAD": {"starts": 76, "forms": 55, "paths": 109}, "r²SCAN": {"forms": 13, "paths": 8}}, "forms": [{"form": "A", "Zr": {"height_A": 0.73, "neighbours_A": {"Rh": [2.61, 2.61, 2.7, 2.7, 2.88, 2.88, 3.08], "Al": [2.93, 2.93, 3.2, 3.2]}, "next_atom_beyond_those_A": 3.27, "Voronoi_volume_A3": 17.7, "from_the_nearest_Al_site_A": 0.61, "Bader_charge_e": 1.75}, "emptiest_Al_site_before_it_was_emptied": {"height_A": 1.34, "neighbours_A": {"Rh": [2.56, 2.56, 2.56, 2.57, 2.6, 2.64, 2.64], "Al": [2.68, 2.93, 2.93, 2.96, 3.03, 3.03]}, "next_atom_beyond_those_A": 3.73, "Voronoi_volume_A3": 13.7}, "nearest_atom_to_that_site_now_A": 2.07, "Zr_to_that_A": 2.07, "over_the_lowest_form_eV": {"r²SCAN": 0.0}}, {"form": "B", "Zr": {"height_A": 0.07, "neighbours_A": {"Rh": [2.61, 2.65, 2.68, 2.69, 2.7, 2.72, 2.74, 2.74], "Al": [2.99, 3.02, 3.06, 3.08, 3.13]}, "next_atom_beyond_those_A": 4.09, "Voronoi_volume_A3": 15.3, "from_the_nearest_Al_site_A": 0.09, "Bader_charge_e": 1.69}, "emptiest_Al_site_before_it_was_emptied": {"height_A": 1.34, "neighbours_A": {"Rh": [2.56, 2.56, 2.56, 2.57, 2.6, 2.64, 2.64], "Al": [2.68, 2.93, 2.93, 2.96, 3.03, 3.03]}, "next_atom_beyond_those_A": 3.73, "Voronoi_volume_A3": 13.7}, "nearest_atom_to_that_site_now_A": 2.46, "Zr_to_that_A": 2.95, "over_the_lowest_form_eV": {"r²SCAN": 0.5}}, {"form": "C", "Zr": {"height_A": 0.08, "neighbours_A": {"Rh": [2.62, 2.64, 2.65, 2.66, 2.68, 2.73, 2.73, 2.78], "Al": [3.06, 3.07, 3.09, 3.1, 3.11]}, "next_atom_beyond_those_A": 4.16, "Voronoi_volume_A3": 15.2, "from_the_nearest_Al_site_A": 0.09, "Bader_charge_e": 1.68}, "emptiest_Al_site_before_it_was_emptied": {"height_A": 2.48, "neighbours_A": {"Rh": [2.53, 2.53, 2.57, 2.59, 2.62, 2.62, 2.62, 2.62], "Al": [2.93, 2.93, 2.99, 2.99, 3.01, 3.03]}, "next_atom_beyond_those_A": 4.21, "Voronoi_volume_A3": 13.3}, "nearest_atom_to_that_site_now_A": 2.54, "Zr_to_that_A": 2.94, "over_the_lowest_form_eV": {"r²SCAN": 0.8}}, {"form": "D", "Zr": {"height_A": 1.24, "neighbours_A": {"Rh": [2.62, 2.63, 2.67, 2.67, 2.67, 2.69, 2.69], "Al": [2.75, 3.02, 3.03, 3.03, 3.03, 3.04]}, "next_atom_beyond_those_A": 3.59, "Voronoi_volume_A3": 14.8, "from_the_nearest_Al_site_A": 0.12, "Bader_charge_e": 1.64}, "emptiest_Al_site_before_it_was_emptied": {"height_A": 1.34, "neighbours_A": {"Rh": [2.56, 2.56, 2.56, 2.57, 2.6, 2.64, 2.64], "Al": [2.68, 2.93, 2.93, 2.96, 3.03, 3.03]}, "next_atom_beyond_those_A": 3.73, "Voronoi_volume_A3": 13.7}, "nearest_atom_to_that_site_now_A": 2.35, "Zr_to_that_A": 4.95, "over_the_lowest_form_eV": {"r²SCAN": 0.94}}, {"form": "E", "Zr": {"height_A": 1.2, "neighbours_A": {"Rh": [2.63, 2.67, 2.67, 2.68, 2.68, 2.69, 2.72], "Al": [2.76, 3.02, 3.03, 3.04, 3.05, 3.07]}, "next_atom_beyond_those_A": 3.53, "Voronoi_volume_A3": 15.0, "from_the_nearest_Al_site_A": 0.16, "Bader_charge_e": 1.65}, "emptiest_Al_site_before_it_was_emptied": {"height_A": 2.48, "neighbours_A": {"Rh": [2.53, 2.53, 2.57, 2.59, 2.62, 2.62, 2.62, 2.62], "Al": [2.93, 2.93, 2.99, 2.99, 3.01, 3.03]}, "next_atom_beyond_those_A": 4.21, "Voronoi_volume_A3": 13.3}, "nearest_atom_to_that_site_now_A": 2.52, "Zr_to_that_A": 4.6, "over_the_lowest_form_eV": {"r²SCAN": 1.12}}, {"form": "F", "Zr": {"height_A": 1.2, "neighbours_A": {"Rh": [2.58, 2.62, 2.67, 2.72, 2.73, 2.75, 2.76], "Al": [2.73, 3.02, 3.02, 3.03, 3.15]}, "next_atom_beyond_those_A": 3.43, "Voronoi_volume_A3": 15.8, "from_the_nearest_Al_site_A": 0.25, "Bader_charge_e": 1.64}, "emptiest_Al_site_before_it_was_emptied": {"height_A": 0.0, "neighbours_A": {"Rh": [2.57, 2.59, 2.65, 2.65, 2.66, 2.66, 2.66, 2.66], "Al": [3.03, 3.03, 3.03, 3.03, 3.03, 3.03]}, "next_atom_beyond_those_A": 4.21, "Voronoi_volume_A3": 14.2}, "nearest_atom_to_that_site_now_A": 2.59, "Zr_to_that_A": 2.8, "over_the_lowest_form_eV": {"r²SCAN": 1.38}}, {"form": "G", "Zr": {"height_A": 2.36, "neighbours_A": {"Rh": [2.58, 2.59, 2.6, 2.64, 2.69, 2.73, 2.73, 2.75], "Al": [2.98, 2.98, 3.02, 3.02, 3.15]}, "next_atom_beyond_those_A": 4.11, "Voronoi_volume_A3": 14.8, "from_the_nearest_Al_site_A": 0.15, "Bader_charge_e": 1.67}, "emptiest_Al_site_before_it_was_emptied": {"height_A": 0.0, "neighbours_A": {"Rh": [2.57, 2.59, 2.65, 2.65, 2.66, 2.66, 2.66, 2.66], "Al": [3.03, 3.03, 3.03, 3.03, 3.03, 3.03]}, "next_atom_beyond_those_A": 4.21, "Voronoi_volume_A3": 14.2}, "nearest_atom_to_that_site_now_A": 2.63, "Zr_to_that_A": 2.89, "over_the_lowest_form_eV": {"r²SCAN": 1.43}}], "main_hops": [{"hop": 1, "between_forms": ["B", "F"], "atoms_that_move_A": [["Zr", 2.72]], "Zr_at_the_top": {"height_A": 0.69, "neighbours_A": {"Rh": [2.46, 2.46, 2.5, 2.76], "Al": [2.7]}, "next_atom_beyond_those_A": 3.24, "Voronoi_volume_A3": 18.8, "Bader_charge_e": 1.63}, "top_over_its_two_ends_eV": {"r²SCAN": [2.07, 1.18]}, "top_over_the_lowest_form_eV": {"r²SCAN": 2.57}}, {"hop": 2, "between_forms": ["D", "F"], "atoms_that_move_A": [["Al", 2.98]], "Al_at_the_top": {"height_A": 0.63, "neighbours_A": {"Rh": [2.29, 2.37, 2.41, 2.63], "Al": [2.48]}, "next_atom_beyond_those_A": 3.05, "Voronoi_volume_A3": 17.4, "Bader_charge_e": 1.9}, "top_over_its_two_ends_eV": {"r²SCAN": [1.85, 1.4]}, "top_over_the_lowest_form_eV": {"r²SCAN": 2.78}}, {"hop": 3, "between_forms": ["D", "E"], "atoms_that_move_A": [["Al", 2.86]], "Al_at_the_top": {"height_A": 1.86, "neighbours_A": {"Rh": [2.29, 2.3, 2.32, 2.32]}, "next_atom_beyond_those_A": 3.24, "Voronoi_volume_A3": 17.1, "Bader_charge_e": 2.01}, "top_over_its_two_ends_eV": {"r²SCAN": [1.94, 1.76]}, "top_over_the_lowest_form_eV": {"r²SCAN": 2.88}}, {"hop": 4, "between_forms": ["one that isn't listed", "one that isn't listed"], "atoms_that_move_A": [["Al", 2.92]], "Al_at_the_top": {"height_A": 3.07, "neighbours_A": {"Rh": [2.3, 2.31, 2.33, 2.35]}, "next_atom_beyond_those_A": 3.09, "Voronoi_volume_A3": 17.3, "Bader_charge_e": 2.03}, "top_over_the_lowest_form_eV": {"r²SCAN": 3.06}}, {"hop": 5, "between_forms": ["C", "G"], "atoms_that_move_A": [["Zr", 2.8]], "Zr_at_the_top": {"height_A": 1.19, "neighbours_A": {"Rh": [2.44, 2.44, 2.44, 2.53]}, "next_atom_beyond_those_A": 3.15, "Voronoi_volume_A3": 18.9, "Bader_charge_e": 1.69}, "top_over_its_two_ends_eV": {"r²SCAN": [2.37, 1.73]}, "top_over_the_lowest_form_eV": {"r²SCAN": 3.16}}], "lowest_route_along_[1-10]": {"hops_in_a_repeat": 10, "repeat_A": {"[1-10]": 4.21, "[11-1]": 0.0}, "highest_hop": 3, "migration_barrier_eV": {"r²SCAN": 2.88, "PBEsol": 2.77, "RPBE": 2.5}}, "lowest_route_along_[11-1]": {"hops_in_a_repeat": 11, "repeat_A": {"[1-10]": 0.0, "[11-1]": 5.16}, "highest_hop": 5, "migration_barrier_eV": {"r²SCAN": 3.16, "PBEsol": 3.12, "RPBE": 2.83}}}], "result": {"in the perfect crystal": {"migration_barrier_eV": {"r²SCAN": 2.52, "PBEsol": 2.51, "RPBE": 2.33}}, "along [1-10]": {"migration_barrier_eV": {"r²SCAN": 2.88, "PBEsol": 2.77, "RPBE": 2.5}}, "along [11-1]": {"migration_barrier_eV": {"r²SCAN": 3.16, "PBEsol": 3.12, "RPBE": 2.83}}, "segregation_energy_eV_negative_if_bound": {"r²SCAN": -0.88, "PBEsol": -0.8, "RPBE": -0.71}, "easiest_top_over_the_lowest_state_in_the_perfect_crystal_eV": {"r²SCAN": 2.0, "PBEsol": 1.97, "RPBE": 1.79}, "easiest_direction_less_the_perfect_crystal_eV": {"r²SCAN": 0.36, "PBEsol": 0.26, "RPBE": 0.17}, "agreement": "The methods agree on the sign. In r²SCAN, PBEsol and RPBE the migration barrier is higher along the boundary. They span 0.19 eV, or 53% of the largest.", "with_the_segregation_energy_counted": {"about": "That difference plus the segregation energy is the change in the activation energy of the flux that this defect carries, while it's dilute and in equilibrium with the perfect crystal. A strongly bound one soon fills its sites, and then gains less. Another defect may carry more.", "easiest_direction_less_the_perfect_crystal_eV": {"r²SCAN": -0.53, "PBEsol": -0.54, "RPBE": -0.53}, "agreement": "The methods agree on the sign. In r²SCAN, PBEsol and RPBE that flux has a lower activation energy along the boundary. They span 0.01 eV, or 2% of the largest."}, "log10_rates": {"about": "The common logarithm of (kT/h) exp(−E/kT), per second, with that migration barrier as E. The prefactor is assumed, and entropies and correlation are left out, so it may be off by a few powers of ten. It's for a defect that is already there.", "at_100_C": {"easiest direction": {"r²SCAN": -26.0, "PBEsol": -24.5, "RPBE": -20.9, "spread": 5.1}, "perfect crystal": {"r²SCAN": -21.1, "PBEsol": -21.0, "RPBE": -18.6, "spread": 2.5}}, "at_400_C": {"easiest direction": {"r²SCAN": -8.4, "PBEsol": -7.6, "RPBE": -5.6, "spread": 2.8}, "perfect crystal": {"r²SCAN": -5.7, "PBEsol": -5.6, "RPBE": -4.3, "spread": 1.4}}}}, "structures": {"of": "Zr in place of Al, with one Al vacancy, at the boundary, relaxed in r²SCAN", "cell_A": [[8.4246, 5.159, 0.0], [-8.4246, 5.159, 0.0], [0.0, 0.0, 29.5467]], "boundary_at_z_A": 14.77, "symbols": "Rh Rh Rh Rh Rh Rh Rh Rh Rh Rh Rh Rh Al Al Al Al Al Al Al Al Al Al Al Al Rh Rh Rh Rh Rh Rh Rh Rh Rh Rh Rh Rh Rh Rh Rh Rh Rh Rh Rh Rh Rh Rh Rh Rh Rh Rh Rh Rh Rh Rh Rh Rh Rh Rh Rh Rh Rh Rh Rh Rh Rh Rh Rh Rh Rh Rh Rh Rh Rh Rh Rh Rh Rh Rh Rh Rh Rh Rh Rh Rh Rh Rh Rh Rh Rh Rh Rh Rh Rh Rh Rh Rh Rh Rh Rh Rh Rh Rh Rh Rh Rh Rh Rh Rh Al Al Al Al Al Al Al Al Al Al Al Al Al Al Al Al Al Al Al Al Al Al Al Al Al Al Al Al Al Al Al Al Al Al Al Al Al Al Al Al Al Al Al Al Al Al Al Al Al Al Al Al Al Al Al Al Al Al Al Al Al Al Al Al Al Al Al Al Al Al Al Al Al Al Al Al Al Al Al Al Al Al Zr", "lowest_form_A": [[-2.11, 7.79, 0.0], [-4.21, 9.49, 1.37], [-4.21, 9.49, 28.17], [2.11, 2.63, 0.0], [0.0, 4.33, 1.37], [0.0, 4.33, 28.17], [2.11, 7.79, 0.0], [0.0, 9.49, 1.37], [0.0, 9.49, 28.17], [6.32, 7.79, 0.0], [4.21, 9.49, 1.37], [4.21, 9.49, 28.17], [-2.11, 5.2, 0.0], [-4.21, 6.93, 1.34], [-4.21, 6.93, 28.21], [2.11, 0.04, 0.0], [0.0, 1.77, 1.34], [0.0, 1.77, 28.21], [2.11, 5.2, 0.0], [0.0, 6.93, 1.34], [0.0, 6.93, 28.21], [6.32, 5.2, 0.0], [4.21, 6.93, 1.34], [4.21, 6.93, 28.21], [-2.11, 6.05, 2.51], [-4.21, 7.75, 3.78], [-2.1, 9.47, 4.96], [-4.21, 6.02, 6.19], [-2.1, 7.74, 7.4], [-4.21, 9.45, 8.62], [-2.1, 6.01, 9.83], [-4.21, 7.73, 11.07], [-2.08, 9.43, 12.31], [-4.2, 5.93, 13.4], [-1.87, 7.66, 14.77], [-4.2, 6.02, 16.12], [-2.11, 9.42, 17.27], [-4.2, 7.72, 18.53], [-2.09, 6.0, 19.72], [-4.21, 9.46, 20.94], [-2.1, 7.73, 22.15], [-4.21, 6.02, 23.36], [-2.1, 9.47, 24.59], [-4.21, 7.75, 25.76], [-2.1, 6.05, 27.03], [2.11, 0.89, 2.52], [0.0, 2.59, 3.78], [2.11, 4.31, 4.96], [0.0, 0.86, 6.18], [2.11, 2.58, 7.4], [0.01, 4.3, 8.61], [2.11, 0.85, 9.83], [0.0, 2.56, 11.0], [2.1, 4.27, 12.31], [0.01, 0.84, 13.4], [1.88, 2.5, 14.77], [0.01, 0.84, 16.17], [2.12, 4.26, 17.27], [0.0, 2.55, 18.55], [2.1, 0.84, 19.72], [0.01, 4.29, 20.94], [2.11, 2.57, 22.15], [0.0, 0.86, 23.37], [2.11, 4.31, 24.59], [0.0, 2.59, 25.77], [2.11, 0.89, 27.03], [2.11, 6.05, 2.51], [0.0, 7.75, 3.78], [2.11, 9.47, 4.96], [0.0, 6.02, 6.18], [2.11, 7.74, 7.39], [0.0, 9.45, 8.61], [2.12, 6.0, 9.83], [0.01, 7.72, 11.0], [2.12, 9.42, 12.25], [0.0, 6.0, 13.4], [2.12, 7.71, 14.77], [0.0, 6.0, 16.17], [2.12, 9.43, 17.29], [0.01, 7.71, 18.55], [2.12, 6.0, 19.73], [-0.0, 9.45, 20.94], [2.11, 7.74, 22.16], [0.0, 6.01, 23.37], [2.11, 9.47, 24.59], [0.0, 7.75, 25.77], [2.11, 6.05, 27.03], [6.32, 6.05, 2.51], [4.21, 7.75, 3.78], [6.32, 9.47, 4.96], [4.22, 6.02, 6.19], [6.32, 7.74, 7.39], [4.22, 9.45, 8.6], [6.32, 6.0, 9.83], [4.22, 7.72, 11.0], [6.32, 9.42, 12.25], [4.22, 6.02, 13.42], [6.32, 7.71, 14.77], [4.22, 5.99, 16.11], [6.32, 9.43, 17.29], [4.22, 7.72, 18.54], [6.31, 6.0, 19.73], [4.22, 9.46, 20.94], [6.32, 7.74, 22.16], [4.22, 6.02, 23.37], [6.32, 9.47, 24.59], [4.21, 7.75, 25.77], [6.32, 6.05, 27.04], [-2.11, 8.62, 2.48], [-4.21, 5.18, 3.73], [-2.1, 6.88, 4.96], [-4.21, 8.6, 6.19], [-2.1, 5.16, 7.4], [-4.21, 6.88, 8.64], [-2.11, 8.59, 9.86], [-4.21, 10.27, 11.1], [-2.11, 6.87, 12.3], [-1.99, 10.31, 14.82], [-2.14, 6.9, 17.24], [-4.21, 10.26, 18.44], [-2.11, 8.58, 19.69], [-4.21, 6.88, 20.9], [-2.1, 5.16, 22.15], [-4.21, 8.6, 23.36], [-2.1, 6.88, 24.59], [-4.21, 5.18, 25.81], [-2.11, 8.62, 27.06], [2.11, 3.46, 2.48], [0.0, 0.02, 3.73], [2.11, 1.72, 4.96], [0.0, 3.44, 6.18], [2.11, -0.0, 7.4], [0.0, 1.71, 8.61], [2.12, 3.43, 9.86], [0.01, 5.14, 11.05], [2.13, 1.71, 12.3], [-0.04, 3.42, 13.43], [2.01, 5.16, 14.82], [-0.03, 3.42, 16.14], [2.15, 1.74, 17.24], [0.04, 5.12, 18.49], [2.12, 3.42, 19.69], [0.0, 1.7, 20.94], [2.11, -0.0, 22.15], [0.01, 3.44, 23.36], [2.11, 1.72, 24.59], [0.0, 0.02, 25.82], [2.11, 3.46, 27.06], [2.11, 8.62, 2.48], [0.0, 5.17, 3.73], [2.11, 6.88, 4.95], [0.0, 8.6, 6.18], [2.11, 5.16, 7.4], [0.01, 6.87, 8.61], [2.11, 8.59, 9.83], [0.0, 10.3, 11.05], [2.12, 6.85, 12.3], [0.05, 8.58, 13.43], [2.12, 10.28, 14.79], [0.04, 8.58, 16.14], [2.13, 6.85, 17.25], [-0.02, 10.28, 18.49], [2.11, 8.59, 19.71], [0.01, 6.86, 20.94], [2.11, 5.15, 22.15], [0.0, 8.6, 23.36], [2.11, 6.88, 24.6], [0.0, 5.17, 25.82], [2.11, 8.62, 27.06], [6.32, 8.62, 2.48], [4.21, 5.17, 3.73], [6.32, 6.88, 4.95], [4.22, 8.6, 6.18], [6.32, 5.16, 7.4], [4.22, 6.87, 8.61], [6.32, 8.59, 9.83], [4.22, 10.3, 11.04], [6.32, 6.85, 12.3], [4.22, 8.55, 13.44], [6.32, 10.28, 14.78], [4.22, 8.56, 16.11], [6.3, 6.85, 17.25], [4.22, 10.32, 18.49], [6.32, 8.59, 19.71], [4.22, 6.87, 20.94], [6.32, 5.15, 22.15], [4.22, 8.6, 23.36], [6.32, 6.88, 24.6], [4.21, 5.17, 25.82], [6.32, 8.62, 27.06], [-4.21, 8.55, 14.04]], "top_of_the_easiest_route_A": [[-2.11, 7.79, 0.0], [-4.21, 9.49, 1.37], [-4.21, 9.49, 28.17], [2.11, 2.63, 0.0], [0.0, 4.33, 1.37], [0.0, 4.33, 28.17], [2.11, 7.79, 0.0], [0.0, 9.49, 1.37], [0.0, 9.49, 28.17], [6.32, 7.79, 0.0], [4.21, 9.49, 1.37], [4.21, 9.49, 28.17], [-2.11, 5.2, 0.0], [-4.21, 6.93, 1.34], [-4.21, 6.93, 28.21], [2.11, 0.04, 0.0], [0.0, 1.77, 1.34], [0.0, 1.77, 28.21], [2.11, 5.2, 0.0], [0.0, 6.93, 1.34], [0.0, 6.93, 28.21], [6.32, 5.2, 0.0], [4.21, 6.93, 1.34], [4.21, 6.93, 28.21], [-2.1, 6.06, 2.51], [-4.21, 7.76, 3.77], [-2.1, 9.48, 4.95], [-4.2, 6.03, 6.16], [-2.09, 7.75, 7.37], [-4.2, 9.47, 8.58], [-2.09, 6.02, 9.8], [-4.19, 7.74, 10.96], [-2.02, 9.47, 12.2], [-4.18, 5.96, 13.36], [-2.01, 7.7, 14.81], [-4.22, 6.0, 16.12], [-2.11, 9.39, 17.32], [-4.2, 7.7, 18.61], [-2.11, 5.99, 19.76], [-4.22, 9.45, 20.98], [-2.11, 7.73, 22.18], [-4.22, 6.01, 23.38], [-2.11, 9.46, 24.6], [-4.21, 7.75, 25.78], [-2.11, 6.05, 27.04], [2.11, 0.9, 2.51], [0.0, 2.6, 3.77], [2.11, 4.32, 4.95], [0.01, 0.87, 6.17], [2.12, 2.59, 7.37], [0.01, 4.32, 8.58], [2.13, 0.86, 9.78], [0.01, 2.6, 10.99], [2.06, 4.31, 12.23], [0.03, 0.87, 13.36], [2.18, 2.5, 14.63], [-0.09, 0.6, 16.07], [2.16, 4.39, 17.39], [-0.07, 2.56, 18.67], [2.1, 0.83, 19.76], [0.0, 4.3, 20.99], [2.11, 2.58, 22.19], [-0.0, 0.85, 23.39], [2.1, 4.31, 24.61], [-0.0, 2.59, 25.78], [2.11, 0.89, 27.04], [2.11, 6.06, 2.51], [0.0, 7.76, 3.77], [2.11, 9.48, 4.94], [0.01, 6.03, 6.16], [2.12, 7.75, 7.37], [0.02, 9.47, 8.58], [2.12, 6.03, 9.8], [0.02, 7.74, 10.99], [2.12, 9.43, 12.24], [0.01, 6.0, 13.42], [2.14, 7.69, 14.76], [0.01, 5.97, 16.17], [2.11, 9.41, 17.28], [-0.0, 7.7, 18.58], [2.11, 6.01, 19.77], [-0.01, 9.44, 20.96], [2.1, 7.74, 22.18], [-0.0, 6.02, 23.39], [2.1, 9.47, 24.6], [-0.0, 7.75, 25.78], [2.11, 6.05, 27.04], [6.32, 6.06, 2.51], [4.22, 7.76, 3.77], [6.32, 9.48, 4.94], [4.22, 6.03, 6.16], [6.33, 7.75, 7.37], [4.23, 9.47, 8.58], [6.33, 6.03, 9.8], [4.23, 7.75, 10.98], [6.36, 9.43, 12.26], [4.22, 6.08, 13.36], [6.24, 7.69, 14.74], [4.23, 5.96, 16.13], [6.3, 9.43, 17.3], [4.22, 7.7, 18.55], [6.32, 5.99, 19.75], [4.21, 9.44, 20.96], [6.32, 7.73, 22.18], [4.21, 6.02, 23.39], [6.32, 9.46, 24.6], [4.21, 7.75, 25.78], [6.32, 6.05, 27.04], [-2.1, 8.62, 2.48], [-4.21, 5.18, 3.72], [-2.1, 6.89, 4.93], [-4.2, 8.62, 6.16], [-2.09, 5.17, 7.37], [-4.2, 6.88, 8.56], [-2.09, 8.61, 9.8], [-4.21, 10.34, 11.01], [-2.06, 6.86, 12.28], [-2.1, 10.31, 14.77], [-4.26, 8.49, 16.3], [-2.12, 6.83, 17.28], [-4.18, 10.3, 18.54], [-2.12, 8.57, 19.73], [-4.22, 6.85, 20.97], [-2.11, 5.15, 22.17], [-4.21, 8.6, 23.38], [-2.11, 6.88, 24.61], [-4.21, 5.17, 25.82], [-2.11, 8.62, 27.07], [2.11, 3.46, 2.48], [0.0, 0.02, 3.72], [2.11, 1.74, 4.94], [0.01, 3.46, 6.17], [2.12, 0.01, 7.37], [0.01, 1.74, 8.6], [2.12, 3.45, 9.81], [-0.01, 5.16, 11.04], [2.11, 1.7, 12.22], [-0.01, 3.43, 13.66], [2.08, 5.13, 14.82], [1.05, 2.5, 16.63], [-0.02, 5.11, 18.5], [2.1, 3.4, 19.72], [0.01, 1.68, 20.98], [2.1, -0.0, 22.14], [-0.0, 3.44, 23.38], [2.1, 1.72, 24.61], [0.0, 0.01, 25.83], [2.11, 3.46, 27.07], [2.11, 8.62, 2.48], [0.0, 5.18, 3.72], [2.11, 6.89, 4.94], [0.01, 8.62, 6.16], [2.12, 5.17, 7.37], [0.01, 6.89, 8.59], [2.12, 8.6, 9.81], [0.05, 10.34, 11.01], [2.1, 6.88, 12.28], [0.04, 8.59, 13.46], [2.12, 10.28, 14.8], [0.04, 8.44, 16.16], [2.12, 6.9, 17.27], [0.03, 10.3, 18.5], [2.11, 8.59, 19.72], [-0.0, 6.86, 20.97], [2.1, 5.16, 22.17], [-0.0, 8.6, 23.38], [2.11, 6.88, 24.61], [-0.0, 5.17, 25.83], [2.11, 8.62, 27.07], [6.32, 8.62, 2.48], [4.22, 5.18, 3.72], [6.32, 6.89, 4.94], [4.22, 8.62, 6.16], [6.33, 5.17, 7.37], [4.22, 6.89, 8.59], [6.34, 8.61, 9.82], [4.24, 10.31, 11.02], [6.35, 6.9, 12.28], [4.23, 8.6, 13.44], [6.3, 10.28, 14.83], [4.22, 8.54, 16.12], [6.36, 6.87, 17.23], [4.19, 10.31, 18.48], [6.29, 8.6, 19.73], [4.21, 6.86, 20.96], [6.31, 5.15, 22.17], [4.21, 8.6, 23.38], [6.32, 6.88, 24.61], [4.21, 5.18, 25.82], [6.32, 8.62, 27.07], [-4.15, 8.62, 13.5]]}, "run_times": ["search for forms and paths on the learned potential PET-MAD (191 atoms): 747 s on 16 vCPUs (Intel Xeon 6975P-C).", "r²SCAN relaxations of forms, paths and saddles in the DFT code, 10 runs (191 atoms): 14 to 90 s each on one H100.", "force constants on the learned potential PET-MAD, from which DFT's optimiser starts, 9 runs (191 atoms): 47 to 228 s each on 8 vCPUs (AMD EPYC 9755).", "search for forms and paths on the learned potential PET-MAD, 8 runs (127 to 191 atoms): 2 to 207 s each on 8 vCPUs (AMD EPYC 9755).", "r²SCAN single point, with a search for lower electronic states, in the DFT code, 16 runs (127 to 191 atoms): 30 to 64 s each on one H100.", "PBEsol stresses of the perfect crystal, for its lattice, in the DFT code (2 atoms): 10 s on 16 vCPUs (AMD EPYC).", "PBEsol single point, with a search for lower electronic states, in the DFT code, 6 runs (127 to 191 atoms): 18 to 32 s each on one H100.", "RPBE stresses of the perfect crystal, for its lattice, in the DFT code (2 atoms): 8 s on 16 vCPUs (AMD EPYC).", "RPBE single point, with a search for lower electronic states, in the DFT code, 6 runs (127 to 191 atoms): 18 to 32 s each on one H100.", "r²SCAN single point, with a search for lower electronic states, in the DFT code, 2 runs (128 to 192 atoms): 207 to 923 s each on 16 vCPUs (AMD EPYC).", "PBEsol single point, with a search for lower electronic states, in the DFT code, 2 runs (128 to 192 atoms): 87 to 437 s each on 16 vCPUs (AMD EPYC).", "RPBE single point, with a search for lower electronic states, in the DFT code, 2 runs (128 to 192 atoms): 80 to 378 s each on 16 vCPUs (AMD EPYC).", "r²SCAN relaxations of forms, paths and saddles in the DFT code, 4 runs (127 atoms): 219 to 477 s each on 8 vCPUs (AMD EPYC 9755)."]}